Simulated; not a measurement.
{"formula": "TiPtSn", "space_group": "F-43m", "property": "infrared spectrum", "method": {"name": "r²SCAN, from the harmonic vibrations at Γ and the Born charges", "program": "dft", "known_error": "In our tests of r²SCAN on 200 measured infrared and Raman lines of 41 crystals, half of the frequencies were within 1.6% and nine in ten within 7%, soft ones worst, but no intensity was compared with a measurement."}, "notes": ["By symmetry, the optical modes are 2T2, seen in both Raman and infrared spectra.", "The lines are at their harmonic, transverse frequencies. Stability away from Γ wasn't calculated. Intensities are areas, averaged over directions and for a mole of the formula as it's written. A relative one has the largest as 100. Only the main shares of the kinetic energy are given.", "The values leave out spin–orbit coupling.", "The remaining notes are on the crystal's structure and ground state.", "In an intermetallic compound, boride, carbide or silicide of a transition metal, the gap in r²SCAN can be too wide as well as too narrow.", "With spin–orbit coupling a gap in r²SCAN is usually too narrow, so it needn't be nearer the real one than the gap without."], "structure": {"cell": {"a": 6.188}, "sites": [["Ti", "4a", 0, 0, 0], ["Pt", "4c", 0.25, 0.25, 0.25], ["Sn", "4b", 0.5, 0.5, 0.5]], "relaxed_in": "r²SCAN", "starting_structure": "a measured one from the Crystallography Open Database"}, "values": {"infrared_active_lines": 2, "strongest_line_cm-1": 217, "its_intensity_km_per_mol": 533, "total_intensity_km_per_mol": 825, "highest_polar_longitudinal_frequency_cm-1": 239, "lines": [{"frequency_cm-1": 182, "symmetry": "T2", "relative_intensity": 55, "raman_active": true, "kinetic_energy": "Sn 62%, Pt 38%"}, {"frequency_cm-1": 217, "symmetry": "T2", "relative_intensity": 100, "raman_active": true, "kinetic_energy": "Ti 87%"}]}, "ground_state": {"method": "r²SCAN", "program": "dft", "energy_above_hull_meV_per_atom": 0, "magnetic_order": "none"}, "notes_on_the_results": {"notes": ["The Born charges, as means over directions and each element's atoms, are 2.78 for Ti, −4.39 for Pt and 1.61 for Sn. A flat surface's strongest phonon polariton, at which the permittivity is −1, lies at 238 cm⁻¹."]}, "run_times": {"this_property": ["r²SCAN DFPT Γ-point phonons, permittivity and Born charges with their ground state (3 atoms, 6×6×6 k-mesh, 6×6×6 k-mesh for the field's response in a reduced basis): 43 s on 4 vCPUs (AMD EPYC)."]}}